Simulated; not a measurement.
{"formula": "Rb2KCdBr5", "space_group": "I4/mcm", "property": "orbital make-up of the electronic states", "method": {"name": "r²SCAN+rVV10, with Löwdin's projections of the states", "program": "our DFT code", "known_error": "In our tests on 61 crystals, our DFT code and VASP agreed within 0.05 eV on a centre and 1 point on a share nine times in ten, but another choice of orbitals often changes a share by 10 to 60% of itself, and typically moves a centre by 0.1 eV, or by 0.3 for an early metal's d and 0.7 for a metal's p."}, "notes": ["Our DFT code projects the states on free atoms' orbitals, made orthogonal by Löwdin's method, and our own script averages over energy, so counts and shares are approximate.", "A shell's centre is the mean energy of the middle 80% of its filled states, over all its element's atoms, and its marks are the means around their 10% and 90% points. Its count includes its share of the bonds, so a formally empty shell has one too.", "In our tests against measurement (in arXiv:1505.05245 and arXiv:2007.11150), r²SCAN put the d states of Zn and Cd 1.6 to 3.2 eV too high.", "Energies are from the valence-band top, and states are counted down to −17 eV. A shell may have gaps between its marks, so its centre is a mean and needn't be a level. Weight in a distant band can pull a mark far out, and the centre too.", "The shares of the highest filled and the lowest empty state are means over any states that are degenerate with them. Those within 0.3 eV can differ, since a flatter band nearby can outweigh that state.", "These states are calculated without spin–orbit coupling, which would split Br 4p and Rb 4p.", "The remaining notes are on the crystal's structure and ground state.", "The gap of a halide in r²SCAN+rVV10 is typically 25 to 35% too narrow, by our tests."], "caution": "Some of these results are doubtful; see the notes after them.", "structure": {"cell": {"a": 8.861, "c": 15.767}, "sites": [["Rb", "8h", 0.1498, 0.6498, 0], ["K", "4a", 0, 0, 0.25], ["Cd", "4b", 0, 0.5, 0.25], ["Br", "4c", 0, 0, 0], ["Br", "16l", 0.1621, 0.6621, 0.3513]], "relaxed_in": "r²SCAN+rVV10", "starting_structure": "a calculated one from the Alexandria database"}, "values": {"filled_shells": {"Rb 4p": {"electrons_per_atom": 6.0, "centre_eV": -9.53, "lower_mark_eV": -9.8, "upper_mark_eV": -9.4}, "K 3p": {"electrons_per_atom": 6.0, "centre_eV": -12.75, "lower_mark_eV": -12.8, "upper_mark_eV": -12.7}, "Cd 4d": {"electrons_per_atom": 10.0, "centre_eV": -7.62, "lower_mark_eV": -7.7, "upper_mark_eV": -7.4}, "Br 4p": {"electrons_per_atom": 5.7, "centre_eV": -1.45, "lower_mark_eV": -2.8, "upper_mark_eV": -0.2}}, "shares_within_0.3_eV_of_the_valence_band_top_percent": {"Br 4p": 98, "the rest": 2}, "shares_within_0.3_eV_of_the_conduction_band_bottom_percent": {"Br 4p": 18, "the rest": 82}, "shares_of_the_highest_filled_state_percent": {"Br 4p": 99, "the rest": 1}, "shares_of_the_lowest_empty_state_percent": {"Br 4p": 14, "the rest": 86}}, "ground_state": {"method": "r²SCAN+rVV10", "program": "our DFT code", "energy_above_hull_meV_per_atom": 48, "magnetic_order": "none"}, "notes_on_the_results": {"notes": ["The highest energy at which Rb 4p holds most of the states is −9.28 eV, and the next band begins 1.60 eV above that. The highest energy at which K 3p holds most of the states is −12.68 eV, and the next band begins 0.05 eV above that.", "The rest of the states lies in shells that aren't named, such as most elements' outer s, or in no orbital, as between the atoms. At the conduction-band bottom it is so large that the named shells are a poor description. Most metals' empty p shells aren't projected on, so their neighbours' counts and shares take in part of that weight."]}, "run_times": {"this_property": ["Our DFT code, r²SCAN+rVV10 single point with density of states (18 atoms, 4×4×4 k-mesh, 7×7×7 k-mesh for the density of states): 57 s on 16 vCPUs (Intel Xeon)."]}}